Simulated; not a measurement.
{"formula": "Ba3Ga3N5", "space_group": "P-1", "property": "electric field gradients and quadrupole couplings", "method": {"name": "r²SCAN", "program": "dft", "known_error": "In our tests on 74 crystals, 83 quadrupole couplings of various elements lay typically 10% from the measured ones, and within 25% four times in five, though small ones can be far off."}, "notes": ["The gradients are for atoms at rest. Vzz is the tensor's principal value of largest size. A coupling is the size of eQVzz/h, for the isotope's tabulated quadrupole moment Q (Stone, IAEA, INDC(NDS)-0833, 2021). A site's number counts its element's sites in the structure's order.", "The remaining notes are on the crystal's structure and ground state.", "The gap in r²SCAN is typically 20 to 30% too narrow, by our tests."], "caution": "Some of these results are doubtful; see the notes after them.", "values": {"sites": {"Ba1": {"Vzz_1e21_V_per_m2": -21.1, "asymmetry": 0.94, "isotope": "137Ba", "quadrupole_coupling_size_MHz": 120, "highest_NQR_line_MHz": 68.5}, "Ba2": {"Vzz_1e21_V_per_m2": 13.3, "asymmetry": 0.72, "isotope": "137Ba", "quadrupole_coupling_size_MHz": 75.8, "highest_NQR_line_MHz": 41.0}, "Ba3": {"Vzz_1e21_V_per_m2": 22.8, "asymmetry": 0.62, "isotope": "137Ba", "quadrupole_coupling_size_MHz": 130, "highest_NQR_line_MHz": 69.0}, "Ga1": {"Vzz_1e21_V_per_m2": 7.5, "asymmetry": 0.61, "Vzz_axis": "at 83° to its shortest bond (to N)", "isotope": "69Ga", "quadrupole_coupling_size_MHz": 31.0, "highest_NQR_line_MHz": 16.5}, "Ga2": {"Vzz_1e21_V_per_m2": -5.3, "asymmetry": 0.48, "Vzz_axis": "at 20° to its shortest bond (to N)", "isotope": "69Ga", "quadrupole_coupling_size_MHz": 21.9, "highest_NQR_line_MHz": 11.4}, "Ga3": {"Vzz_1e21_V_per_m2": -3.44, "asymmetry": 0.12, "Vzz_axis": "at 25° to its shortest bond (to N)", "isotope": "69Ga", "quadrupole_coupling_size_MHz": 14.2, "highest_NQR_line_MHz": 7.12}, "N1": {"Vzz_1e21_V_per_m2": -4.68, "asymmetry": 0.67, "isotope": "14N", "quadrupole_coupling_size_MHz": 2.31, "highest_NQR_line_MHz": 2.12}, "N2": {"Vzz_1e21_V_per_m2": 4.26, "asymmetry": 0.23, "isotope": "14N", "quadrupole_coupling_size_MHz": 2.11, "highest_NQR_line_MHz": 1.7}, "N3": {"Vzz_1e21_V_per_m2": -3.36, "asymmetry": 0.97, "isotope": "14N", "quadrupole_coupling_size_MHz": 1.66, "highest_NQR_line_MHz": 1.65}, "N4": {"Vzz_1e21_V_per_m2": -3.18, "asymmetry": 0.88, "isotope": "14N", "quadrupole_coupling_size_MHz": 1.57, "highest_NQR_line_MHz": 1.52}, "N5": {"Vzz_1e21_V_per_m2": -5.24, "asymmetry": 0.12, "isotope": "14N", "quadrupole_coupling_size_MHz": 2.59, "highest_NQR_line_MHz": 2.02}}}, "structure": {"cell": {"a": 6.045, "b": 7.589, "c": 8.92, "alpha": 108.66, "beta": 101.88, "gamma": 95.68}, "sites": [["Ba", "2i", 0.1565, 0.1618, 0.211], ["Ba", "2i", 0.1702, 0.3592, 0.8756], ["Ba", "2i", 0.3155, 0.9182, 0.6095], ["Ga", "2i", 0.207, 0.466, 0.5742], ["Ga", "2i", 0.3887, 0.6137, 0.287], ["Ga", "2i", 0.4122, 0.8184, 0.9765], ["N", "2i", 0.123, 0.5503, 0.3868], ["N", "2i", 0.2755, 0.722, 0.1225], ["N", "2i", 0.2763, 0.0221, 0.9175], ["N", "2i", 0.3325, 0.2331, 0.5395], ["N", "2i", 0.4443, 0.611, 0.7782]], "relaxed_in": "r²SCAN", "starting_structure": "a guess, made by putting other elements into another crystal's structure, and relaxing or resizing it with learned potentials"}, "ground_state": {"method": "r²SCAN", "program": "dft", "energy_above_hull_meV_per_atom": 26, "magnetic_order": "none"}, "notes_on_the_results": {"notes": ["By Löwdin's projections, Ga1's p orbital along the axis of Vzz holds 0.48 electrons, and the two across it 0.53 each on average; Ga2's p orbital along the axis of Vzz holds 0.51 electrons, and the two across it 0.52 each on average; Ga3's p orbital along the axis of Vzz holds 0.53 electrons, and the two across it 0.52 each on average. These counts move charge from anions to cations, so they compare only between sites with like neighbours, and to about 0.03 electron. In our tests an imbalance of under 0.2 electron followed the gradient poorly.", "Where the asymmetry is near 1, Vzz's sign and axis say little.", "The remaining notes are on the crystal's structure and ground state.", "Another structure of this formula, a measured one (COD 4001634) in space group C2/c, lies 18 meV per atom below the crystal."]}, "run_times": {"this_property": ["r²SCAN single point with electric field gradients (22 atoms, 120 k-points): 17 s on 16 vCPUs (AMD EPYC).", "r²SCAN single point (22 atoms, 120 k-points): 25 s on 16 vCPUs (AMD EPYC).", "Together these used 11 vCPU-minutes."]}}